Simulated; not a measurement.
{"formula": "Fe(CO3)(O2)", "space_group": "P1", "property": "infrared spectrum", "method": {"name": "r²SCAN+U+rVV10 (U = 2.5 eV on Fe), from the harmonic vibrations at Γ and the Born charges, with those charges from Berry phases, and with the electronic permittivity in HSE06", "program": "dft", "known_error": "In our tests of r²SCAN on 200 measured infrared and Raman lines of 41 crystals, half of the frequencies were within 1.6% and nine in ten within 7%, soft ones worst, but no intensity was compared with a measurement; none of those tests was on a magnet."}, "notes": ["In our tests HSE06's electronic permittivity was 5% below the measured one in MnO, and 7 to 25% below PBEsol+U's in four oxides.", "By symmetry, the optical modes are 18A, seen in both Raman and infrared spectra.", "Only a few kinds of bond are examined in naming a mode's motion, so it may also stretch others.", "The lines are at their harmonic, transverse frequencies. Stability away from Γ wasn't calculated. Intensities are areas, averaged over directions and for a mole of the formula as it's written. A relative one has the largest as 100. Only the main shares of the kinetic energy are given.", "The remaining notes are on the crystal's structure and ground state.", "In our tests on oxides, the gap in r²SCAN with a U missed measured ones by 0.5 eV on average, and was about as often too wide as too narrow.", "r²SCAN+U+rVV10 can choose the wrong magnetic order, or give one to a crystal that really has none."], "caution": "Some of these results are doubtful; see the notes after them.", "structure": {"cell": {"a": 3.808, "b": 4.425, "c": 4.564, "alpha": 82.5, "beta": 78.27, "gamma": 88.47}, "sites": [["Fe", "1a", 0, 0, 0], ["C", "1a", 0.4916, 0.4894, 0.0027], ["O", "1a", 0.0568, -0.0061, 0.5478], ["O", "1a", 0.2974, 0.3828, 0.8462], ["O", "1a", 0.4948, 0.7866, 1.0041], ["O", "1a", 0.681, 0.3273, 0.1605], ["O", "1a", 0.8998, 0.7897, 0.4408]], "relaxed_in": "r²SCAN+U+rVV10 (U = 2.5 eV on Fe)", "starting_structure": "a calculated one from the Alexandria database"}, "values": {"infrared_active_lines": 18, "strongest_line_cm-1": 1364, "its_intensity_km_per_mol": 1977, "total_intensity_km_per_mol": 6368, "highest_polar_longitudinal_frequency_cm-1": 1578, "lines": [{"frequency_cm-1": 134, "symmetry": "A", "relative_intensity": 0, "raman_active": true, "kinetic_energy": "O 98%"}, {"frequency_cm-1": 170, "symmetry": "A", "relative_intensity": 6, "raman_active": true, "kinetic_energy": "O 69%, Fe 30%"}, {"frequency_cm-1": 193, "symmetry": "A", "relative_intensity": 3, "raman_active": true, "kinetic_energy": "O 82%", "motion": "turns O₂ groups"}, {"frequency_cm-1": 204, "symmetry": "A", "relative_intensity": 7, "raman_active": true, "kinetic_energy": "O 56%, Fe 34%"}, {"frequency_cm-1": 236, "symmetry": "A", "relative_intensity": 2, "raman_active": true, "kinetic_energy": "O 82%"}, {"frequency_cm-1": 256, "symmetry": "A", "relative_intensity": 15, "raman_active": true, "kinetic_energy": "O 66%, Fe 30%"}, {"frequency_cm-1": 270, "symmetry": "A", "relative_intensity": 8, "raman_active": true, "kinetic_energy": "O 88%", "motion": "turns CO₃ groups"}, {"frequency_cm-1": 348, "symmetry": "A", "relative_intensity": 18, "raman_active": true, "kinetic_energy": "O 74%, Fe 18%", "motion": "stretches Fe–O"}, {"frequency_cm-1": 357, "symmetry": "A", "relative_intensity": 19, "raman_active": true, "kinetic_energy": "O 92%", "motion": "stretches Fe–O"}, {"frequency_cm-1": 429, "symmetry": "A", "relative_intensity": 10, "raman_active": true, "kinetic_energy": "O 85%", "motion": "turns CO₃ groups"}, {"frequency_cm-1": 453, "symmetry": "A", "relative_intensity": 2, "raman_active": true, "kinetic_energy": "O 88%", "motion": "turns O₂ groups"}, {"frequency_cm-1": 710, "symmetry": "A", "relative_intensity": 1, "raman_active": true, "kinetic_energy": "O 90%", "motion": "bends CO₃ groups"}, {"frequency_cm-1": 718, "symmetry": "A", "relative_intensity": 1, "raman_active": true, "kinetic_energy": "O 92%", "motion": "bends CO₃ groups"}, {"frequency_cm-1": 824, "symmetry": "A", "relative_intensity": 4, "raman_active": true, "kinetic_energy": "C 77%, O 23%", "motion": "bends CO₃ groups"}, {"frequency_cm-1": 1092, "symmetry": "A", "relative_intensity": 5, "raman_active": true, "kinetic_energy": "O 94%", "motion": "stretches C–O"}, {"frequency_cm-1": 1207, "symmetry": "A", "relative_intensity": 35, "raman_active": true, "kinetic_energy": "O 100%", "motion": "stretches O–O"}, {"frequency_cm-1": 1364, "symmetry": "A", "relative_intensity": 100, "raman_active": true, "kinetic_energy": "C 68%, O 31%", "motion": "stretches C–O antisymmetrically"}, {"frequency_cm-1": 1481, "symmetry": "A", "relative_intensity": 87, "raman_active": true, "kinetic_energy": "C 72%, O 28%", "motion": "stretches C–O antisymmetrically"}]}, "ground_state": {"method": "r²SCAN+U+rVV10", "program": "dft", "energy_above_hull_meV_per_atom": 165, "magnetic_order": "antiferromagnetic"}, "notes_on_the_results": {"notes": ["The second strongest line, at 1481 cm⁻¹, is 87% as strong as the strongest, so a small error could make them change places.", "The Born charges, as means over directions and each element's atoms, are 3.78 for Fe, 2.61 for C and −1.28 for O. A line's dipole needn't follow from the mean Born charges, since their principal values run from 0.32 to 4.01 for C and from −3.70 to 0.77 for O.", "The remaining notes are on the crystal's structure and ground state.", "The crystal's relaxation moved far from the starting structure.", "The crystal's strongest bonds, judged by their lengths, formed layers before its relaxation, and now form a three-dimensional network."]}, "run_times": {"this_property": ["r²SCAN+U+rVV10 finite-difference Γ-point phonons with their ground state (14 atoms, 96 k-points, spin-polarised): 17 min on 16 vCPUs (Intel Xeon).", "r²SCAN+U+rVV10 single point with Berry-phase polarisation, 43 runs (14 atoms, 210 k-points, spin-polarised): 9 to 45 s each on 16 vCPUs, summing to 17 min.", "HSE06 single point (14 atoms, 32 k-points, spin-polarised): 17 s on 16 vCPUs (AMD EPYC).", "HSE06 DFPT permittivity and Born charges with their ground state (14 atoms, 32 k-points, further k-points of its own for the field's response, spin-polarised): 4.5 min on 16 vCPUs (Intel Xeon).", "Together these used 10 vCPU-hours."]}}